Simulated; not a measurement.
{"formula": "HfMnAl2", "space_group": "Cmcm", "property": "optical response and colour of a metal", "method": {"name": "r²SCAN", "program": "dft", "known_error": "In our tests on 21 metals, its reflectance near 633 nm missed the measured one by 4 percentage points in the median, but by 19 to 28 in copper, TiN and AuAl₂, and in an earlier test by 38 in VN."}, "notes": ["The spectrum is that of independent particles, without local fields or spin–orbit coupling. The free electrons' damping isn't calculated, but taken as 0.1 eV. The transitions between bands are smeared by 0.1 eV, and their lifetimes, which would smooth peaks and dips, are left out.", "A reflectance is a flat surface's at normal incidence, and the colour is that of its mirror reflection in daylight. They and ε are means over polarisations. The film is free-standing and has that mean ε, and the sunlight is AM1.5G. The sphere is far smaller than the wavelength, and a value for a range is a mean over photon energy.", "These are the figures of the magnetic order that is given, and can change much with that order. The plasma energy and colour can be far off if the moments are false.", "The lowest plasmon is taken as the first energy at which ε₁ rises through zero with an ε₂ under 2, or under 5 if that zero is sharp. The strongest peak of energy loss can lie far higher. Over 8 eV ε₁ often grazes zero, so the plasmon can be many eV wide, and another zero could have counted. Its energy hasn't been tested against measurement.", "The remaining notes are on the crystal's structure and ground state.", "r²SCAN can give a metal moments that are too large, or that the real one lacks, and can choose the wrong order."], "structure": {"cell": {"a": 4.144, "b": 9.777, "c": 6.523}, "sites": [["Hf", "4c", 0, 0.0742, 0.25], ["Mn", "4c", 0, 0.791, 0.25], ["Al", "8f", 0, 0.3686, 0.0525]], "relaxed_in": "r²SCAN", "starting_structure": "a calculated one from the Alexandria database"}, "values": {"unscreened_plasma_energy_of_free_electrons_eV": 3.24, "least_unscreened_plasma_energy_over_polarisations_eV": 2.79, "polarisation_of_plasmon_and_onset": "along b", "lowest_plasmon_eV": 16.75, "interband_onset_eV": null, "reflectance_percent": {"450 nm": 53, "550 nm": 53, "633 nm": 56, "650 nm": 56}, "permittivity_at_633_nm": {"ε1": 0.47, "ε2": 24}, "interband_ε2": {"0.5 eV": 27, "0.75 eV": 25, "1 eV": 28, "1.25 eV": 32, "1.5 eV": 31, "2 eV": 23, "3 eV": 14, "5 eV": 9.4}, "colour_CIELAB": {"L*": 78, "a*": 1, "b*": 1, "C*": 2}, "sunlight_absorbed_by_an_opaque_piece_percent": 45, "daylight_through_a_10_nm_film_percent": 21, "width_of_hyperbolic_range_eV": 0.0, "absorption_of_a_small_sphere_in_water_um2_per_um3": {"400 to 700 nm": 14, "700 to 1350 nm": 3.9}, "mean_interband_ε2_from_800_to_2500_nm": 28}, "ground_state": {"method": "r²SCAN", "program": "dft", "energy_above_hull_meV_per_atom": 89, "magnetic_order": "ferromagnetic"}, "notes_on_the_results": {"notes": ["The free electrons' plasma energy is 3.24 eV (3.2 along a, 3.6 along b and 2.8 along c). The plasmon is given for light polarised along b, where the crystal conducts best. That polarisation's ε₁ first rises through zero at 0.66 eV, but with an ε₂ of 30 that is too damped to count as a plasmon. The lowest zero that is sharp, or has little loss, is the plasmon at 16.75 eV.", "Up to 8 eV, the mean ε₂ of the transitions between bands has a local peak of 32 at 1.3 eV. For light polarised along b, the ε₂ of the transitions between bands is already over 1 at 0.3 eV, the lowest energy that is looked at, so no onset is given. A clear window, in which it stays under 1 just above the plasmon, is looked for only where the plasmon lies under 5 eV.", "At 633 nm, by axis, ε is 1.9 + 20i along a, −2.9 + 29i along b and 2.5 + 22i along c. Depending on the polarisation, it reflects 52% along a, 61% along b and 54% along c, a contrast of 9 points.", "The absorption of a small sphere of it in water has no strong, clear peak between 0.5 and 5 eV, but rises to 50 μm² per μm³ by 5 eV. The sphere's plasmon needs ε₁ near −3.5 and a small ε₂.", "From 1.86 eV to 5.73 eV, ε₁ is negative for one polarisation and positive for another, and that is the widest of several such stretches. But to count as hyperbolic it has to be larger in size than ε₂ in both, and no such range is 0.05 eV wide. Within that stretch it comes nearest at 3.08 eV, where ε is 2.9 + 13i along a, −3.6 + 12i along b and −2.7 + 15i along c."]}, "run_times": {"this_property": ["r²SCAN single point with independent-particle optics (8 atoms, 750 k-points, 112 bands, k·p interpolation between the k-points, spin-polarised): 69 s on 16 vCPUs (AMD EPYC)."]}}